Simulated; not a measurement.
{"formula": "MgTcBr6", "space_group": "P-31m", "property": "altermagnetism and spin splitting", "method": {"name": "r²SCAN+rVV10", "program": "dft", "known_error": "Its classing of a given order agreed with a second analysis for all 137 antiferromagnets in our tests, so it is as sure as the calculated order and structure."}, "notes": ["These values belong to the calculated collinear order, which may well not be the real one, and another order would have others.", "The remaining notes are on the crystal's structure and ground state.", "Without a U, the gap in r²SCAN+rVV10 of a compound with moments on an open d shell can be several times too narrow.", "r²SCAN+rVV10 can choose the wrong magnetic order, or give one to a crystal that really has none."], "values": {"is_altermagnet": false, "largest_spin_moment_within_a_sphere_μB": 2.17}, "structure": {"cell": {"a": 6.512, "c": 6.392}, "sites": [["Mg", "1a", 0, 0, 0], ["Tc", "1b", 0, 0, 0.5], ["Br", "6k", 0.3122, 0, 0.2658]], "relaxed_in": "r²SCAN+rVV10", "starting_structure": "a calculated one from the Alexandria database"}, "ground_state": {"method": "r²SCAN+rVV10", "program": "dft", "energy_above_hull_meV_per_atom": 25, "magnetic_order": "antiferromagnetic"}, "notes_on_the_results": {"notes": ["In the calculated order, spins are opposed in all of the Tc–Tc pairs at 6.39 Å and in 2/3 at 6.51 Å. The real crystal's pattern can be another.", "It isn't an altermagnet, since a translation takes one spin's atoms to the other's, which makes the two spins' bands the same at every k-point. None of the orders that were searched is one.", "The remaining notes are on the crystal's structure and ground state.", "The crystal's relaxation began in space group C2/m with 8 atoms in the primitive cell, and ended within 0.03 Å of the higher symmetry of space group P-31m."]}}